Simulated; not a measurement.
{"formula": "ZnSnGe2O6", "space_group": "C2/c", "property": "refractive index and optical absorption", "method": {"name": "r²SCAN by independent particles, moved to HSE06's gap, without excitons, local fields, phonons or spin–orbit coupling", "program": "dft", "known_error": "In our tests on 54 crystals with direct gaps over 1.2 eV, it missed the refractive index measured below the gap by 3% on average, while Abbe numbers were about a quarter too high, and absorption near the edge was often only half the measured."}, "notes": ["The onsets share the error of HSE06's gap. In our tests on 31 oxides and halides of Zn, Cd, Ga, In, Ge, Sn or Sb, HSE06's gap was nearly always narrower than the measured one, by 0.55 eV on average.", "Coordinates of k are in the reciprocal axes of the conventional cell.", "The remaining notes are on the crystal's structure and ground state.", "The gap in r²SCAN is typically 20 to 30% too narrow, by our tests."], "caution": "The crystal's structure or ground state is in some doubt; see the notes after the results.", "values": {"refractive_index_at_long_wavelengths": 1.9, "electronic_permittivity": 3.62, "refractive_index_at_589_nm": 1.96, "refractive_index_at_589_nm_by_polarisation": {"along b": 1.92, "at 12° from a": 1.95, "at 32° from c": 2.02}, "birefringence_at_long_wavelengths": 0.09, "birefringence_at_589_nm": 0.097, "abbe_number": 18, "onset_of_direct_absorption_at_1_per_μm_eV": 3.43, "onset_above_band_gap_eV": 0.1, "onset_of_direct_absorption_at_10_per_μm_eV": 3.97, "direct_absorption_at_589_nm_per_μm": 0, "efficiency_of_an_ideal_solar_cell_0.5_μm_thick_by_direct_absorption_percent": 1.5}, "structure": {"cell": {"a": 10.976, "b": 10.088, "c": 5.618, "beta": 109.68}, "sites": [["Zn", "4e", 0, 0.2817, 0.25], ["Sn", "4e", 0, 0.8534, 0.25], ["Ge", "8f", 0.2249, 0.4036, 0.7038], ["O", "8f", 0.0854, 0.3047, 0.6101], ["O", "8f", 0.1367, 0.1874, 0.1521], ["O", "8f", 0.2114, 0.5337, 0.9012]], "relaxed_in": "r²SCAN", "starting_structure": "a calculated one from the Materials Project"}, "ground_state": {"method": "r²SCAN", "program": "dft", "energy_above_hull_meV_per_atom": 106, "magnetic_order": "none"}, "notes_on_the_results": {"notes": ["Every transition is moved up by 0.69 eV, which makes the least direct gap 3.43 eV, as in HSE06. The band gap in HSE06 is 3.33 eV, and without phonons nothing is absorbed between the two.", "The transition across r²SCAN's least direct gap, at a point near k = (0.51, 0, 0), is weak: its Kane energy 2|p|²/m is 0.42 eV, as a mean over polarisations. The first transition at that point whose mean Kane energy is 1 eV or more lies 1.32 eV higher.", "Some polarisation reaches 1 per μm at 3.43 eV, and at 3.63 eV all of them do, a spread of 0.20 eV. The first polarisation lies along b and the last at 53° from a, 90° apart.", "Up to 10 eV, the mean ε₂, smoothed by 0.1 eV, has peaks of 2.5 at 4.5 eV, 3.6 at 6.5 eV and 3.0 at 7.2 eV.", "The remaining notes are on the crystal's structure and ground state.", "The crystal's relaxation moved far from the starting structure.", "Learned potentials relaxed some other structures of this formula and put them higher, and DFT didn't calculate them, so one may still be lower."]}, "run_times": {"this_property": ["HSE06 single point with band energies (20 atoms, 36 k-points, bands at 6 k-points): 39 s on 16 vCPUs (Intel Xeon).", "r²SCAN single point with independent-particle optics (20 atoms, 60 k-points, 30-point k-mesh for the optics, 152 bands, k·p interpolation between the k-points): 1.7 min on 4 vCPUs (Intel Xeon).", "r²SCAN single point with independent-particle optics (20 atoms, 60 k-points, 1 k-point for the optics, 33 empty bands): 47 s on 4 vCPUs (Intel Xeon).", "Together these used 20 vCPU-minutes."]}}